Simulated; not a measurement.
{"formula": "CsSrVBr6", "space_group": "P312", "property": "Bader charges", "method": {"name": "r²SCAN+U+rVV10 (U = 1 eV on V), with Bader's analysis of the density", "program": "our DFT code", "known_error": "In our tests on over 100 crystals, our DFT code's and VASP's mean charges of an element differed by 0.01 e in the median, and by about 0.3 e at most, in perchlorates, where our DFT code's match a calculation with all the electrons."}, "notes": ["A Bader charge is not an oxidation state: in a salt it's usually smaller, and in an alloy it also counts how the atoms share the space.", "Our own script averages the atoms' charges, and gives any maximum of the density on a bond between two like atoms of a non-metal or metalloid to those atoms.", "The remaining notes are on the crystal's structure and ground state.", "In our tests on five chlorides and bromides, the gap in r²SCAN with a U was up to 1.5 eV too narrow.", "r²SCAN+U+rVV10 can choose the wrong magnetic order, or give one to a crystal that really has none."], "caution": "The crystal's structure or ground state is in some doubt; see the notes after the results.", "values": {"mean_charges_e": {"Cs": 0.87, "Sr": 1.59, "V": 1.67, "Br": -0.69}, "mean_basin_volumes_Å3": {"Cs": 39.8, "Sr": 19.7, "V": 10.4, "Br": 41.1}}, "structure": {"cell": {"a": 7.327, "c": 7.702}, "sites": [["Cs", "1a", 0, 0, 0], ["Sr", "1d", "1/3", "2/3", 0.5], ["V", "1f", "2/3", "1/3", 0.5], ["Br", "6l", 0.3859, 0.0473, 0.6956]], "relaxed_in": "r²SCAN+U+rVV10 (U = 1 eV on V)", "starting_structure": "a calculated one from the Alexandria database"}, "ground_state": {"method": "r²SCAN+U+rVV10", "program": "our DFT code", "energy_above_hull_meV_per_atom": 91, "magnetic_order": "ferromagnetic", "kind_of_order_is_decided_in_this_method": false}, "notes_on_the_results": {"notes": ["The basins leave out 12% of the cell, where the density is under 0.001 electrons per bohr³.", "The remaining notes are on the crystal's structure and ground state.", "The magnetic order is undecided, since the lowest states are too close to rank with confidence. The spins lie 7.3 Å or more apart and hardly couple, so they would be paramagnetic at all but the lowest temperatures."]}, "run_times": {"this_property": ["Our DFT code, r²SCAN+U+rVV10 single point with Bader charges (9 atoms, 150 k-points, spin-polarised): 15 s on 16 vCPUs (AMD EPYC)."]}}